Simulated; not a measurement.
{"property": "core-level binding energies and their shifts (XPS)", "surface": "bare Cu(111)", "species": "ZnMe2 (dimethylzinc), after a reaction on the surface. It is split into CH3Zn (bonded to the surface's Cu) and CH3 (bonded to the surface's Cu). Within the adsorbate 1 Zn–C bond opened.", "structure_from": "r²SCAN+rVV10 in our DFT code relaxed it, after a search with a learned potential. That search was for the whole adsorbate and met this product on the way, so other products may lie lower, and the barrier to it wasn't calculated. In that functional it lies at -1.37 eV from the clean slab and the free adsorbate.", "series": ["Core levels of the products of the adsorption of compounds of Zn on bare Cu(111), changing the ligands", "Core levels of the products of the adsorption of ZnMe2 on the close-packed faces of bare metals, changing the metal", "Core levels of the products of the adsorption of ZnMe2 on the metals, nitrides and oxides that meet in selective deposition, changing the surface"], "slab": "The slab was cut from the bulk crystal, with 4 atomic layers. The lowest 2 are held at the bulk's places. Here its cell has 64 Cu, Zn, 2 C and 6 H in all, on 0.88 nm², which makes 1.14 of the added species per nm².", "definition": "A binding energy is the energy that takes one electron out of that atom's core shell, with the other electrons relaxed and the nuclei held, as in the main line of an X-ray photoelectron spectrum (XPS). It counts from the Fermi level. For a shift from a gas, the clean face's work function is added. A shift is this line less the other, so that a positive one is a higher binding energy. Its initial-state part is the change in the depth of the shell's Kohn–Sham level without a hole, and its final-state part is the rest, which is negative where the hole is better screened. Satellites, multiplets and vibrations are left out.", "method": "Plane-wave PAW DFT in VASP 6.6.1, in r²SCAN, RPBE and PBEsol, all on that one structure, with a cutoff of 450 eV, real-space projectors, Gaussian smearing of 0.15 eV, a shifted 4×4 mesh, and the Coulomb kernel cut off across the vacuum. The PAW files are Cu, Zn, C and H. Each energy is the difference of two self-consistent total energies, with and without the hole (ΔSCF). The hole is spherical and has no spin, and the rest of the core is frozen. The runs have no spin. The electron goes to the Fermi level. Our own classical correction, for a charge and its mirror image with the calculated dipole, takes out the repulsion of the hole's periodic images. Charges are Bader's, from critic2, and count the hole's own. They're only a rough guide to a shift, since a hole makes its atom's basin swell, and the border between two atoms of one element moves easily. So a species' gain of Bader electrons overstates what the hole draws from the slab, most of all where its atom is bonded to the surface. A bond here is a distance within about 0.4 Å of the sum of two covalent radii.", "scale": "The calculation gives only differences, so each functional is made to match one measured line of each element, which no shift depends on: Zn 2p3/2 at 1021.8 eV from the Fermi level in zinc (as given by the X-Ray Data Booklet); C 1s at 290.84 eV in CH4 gas (as given by Wang and Chong, 2025); Cu 2p3/2 at 932.7 eV from the Fermi level in copper (as given by the X-Ray Data Booklet).", "known_errors": "Our lab check was on faces of metals, clean and with atoms or small molecules. r²SCAN missed 19 measured shifts of the substrate's own top atoms by 0.07 eV on average, or 20% of their mean size (RPBE by 0.06 eV and PBEsol by 0.06 eV), and by 0.1 at most, and had the right sign in 15 of the 15 of 0.2 eV or more. It missed 34 binding energies by 0.20 eV on average, or 0.05% (RPBE by 0.26 eV and PBEsol by 0.27 eV), and by 0.7 at most. In a change of those from one species or surface to another it missed by 0.29 eV, or 23% of the changes' mean size. That met our own marks. It had no case like this one, with such a species on this sort of substrate, so these values' errors may be larger. The scale of Zn is set in a metallic crystal, and carries over to other materials less well. On such scales r²SCAN's binding energies of gases were off from measurements by -0.1 to +0.1 eV for Sn, -1.2 to -0.3 eV for Ti, -1.1 to -0.3 eV for Cr, +0.3 to +0.4 eV for Fe and +0.2 to +0.9 eV for Co (at most 0.3%), and no other element was tested. A distance between such a line and another element's has that error too, and shifts between like compounds should be surer. On the molecules by which we chose the PAW files, r²SCAN's shifts differed on average from those of all-electron PySCF, whose whole core relaxes, by 0.14 eV for Zn (6%; 3 molecules; 0.29 eV in the final-state part alone), 0.05 eV for C (1%; 10 molecules; 0.03 eV in the final-state part alone) and 0.09 eV for Cu (16%; 3 molecules; 0.10 eV in the final-state part alone). In tests on Al, Cu or Ru, a line moved by 0.02 eV on average and 0.07 at most with the holes twice as far apart, at the same coverage (6 holes, in PBEsol); by 0.01 eV on average and 0.02 at most with a finer k-mesh (6 holes, in PBEsol); by 0.04 eV on average and 0.14 at most with a cutoff of 600 eV and exact projectors (6 holes, in r²SCAN). At the top of a tall species the holes' distance moved one by 0.11 eV. No thicker slab of a metal was tested. No shift of a surface species from a free molecule was checked against measurements, and such a one also has the error of the face's vacuum level. The lines are for this coverage, and include the field of the species in the other cells. In three PBEsol tests outside metals, a quarter of the coverage moved a line by 0.14 to 0.37 eV, or 14 to 27% of the species' change to the vacuum level. A line also depends on its structure: bonds 0.02 Å shorter moved one molecule's Hf 4f by 0.22 eV.", "substrate": {"about": "Its own lines are of a hole in a supercell of 64 atoms of the bulk crystal, at the slab's calculated lattice. The scales' crystals have lattices of their own, so even a pure metal's line can differ a little from the one that sets its scale.", "binding_energy_eV": {"Cu 2p3/2": {"r²SCAN": 932.8, "RPBE": 932.81, "PBEsol": 932.81}}, "clean_face's_work_function_eV": {"r²SCAN": 4.85, "RPBE": 4.61, "PBEsol": 4.92}, "work_function_with_the_species_in_r²SCAN_eV": 4.6}, "lines": [{"line": "Zn 2p3/2", "atom": "Zn1", "which_is": "Zn in CH3Zn, bonded to C, and to 3 Cu of the surface", "atoms_like_it_with_itself": 1, "bond_lengths_ang": {"C": [1.94], "surface Cu": [2.46, 2.48, 2.49]}, "height_over_the_clean_face's_outermost_heavy_atom_ang": 2.0, "binding_energy_eV": {"r²SCAN": 1021.25, "RPBE": 1021.29, "PBEsol": 1021.27}, "shifts": [{"from": "free ZnMe2's Zn bonded to 2 C", "eV": {"r²SCAN": -2.58, "RPBE": -2.66, "PBEsol": -2.47}, "initial-state_part_in_r²SCAN_eV": 0.62, "final-state_part_in_r²SCAN_eV": -3.2}], "in_r²SCAN": {"bader_charge_without_and_with_the_hole_e": [0.51, 0.78], "species'_gain_of_bader_electrons_with_the_hole": 0.78, "correction_for_the_hole's_images_already_included_eV": -0.01}}, {"line": "C 1s", "atom": "C2", "which_is": "C in CH3, bonded to 3 H, and to 3 Cu of the surface", "atoms_like_it_with_itself": 1, "bond_lengths_ang": {"H": [1.1, 1.1, 1.1], "surface Cu": [2.19, 2.21, 2.21]}, "height_over_the_clean_face's_outermost_heavy_atom_ang": 1.7, "binding_energy_eV": {"r²SCAN": 283.59, "RPBE": 283.7, "PBEsol": 283.74}, "shifts": [{"from": "free ZnMe2's C bonded to 3 H and Zn", "eV": {"r²SCAN": -1.12, "RPBE": -1.23, "PBEsol": -1.02}, "initial-state_part_in_r²SCAN_eV": 2.02, "final-state_part_in_r²SCAN_eV": -3.14}], "in_r²SCAN": {"bader_charge_without_and_with_the_hole_e": [-0.39, -1.22], "species'_gain_of_bader_electrons_with_the_hole": 0.65, "correction_for_the_hole's_images_already_included_eV": -0.01}}, {"line": "C 1s", "atom": "C3", "which_is": "C in CH3Zn, bonded to 3 H and Zn", "atoms_like_it_with_itself": 1, "bond_lengths_ang": {"H": [1.09, 1.09, 1.09], "Zn": [1.94]}, "height_over_the_clean_face's_outermost_heavy_atom_ang": 3.9, "doubt": "With a hole in every cell the work function is under 2 eV, so the species probably draws too many electrons. In one such test, putting the holes twice as far apart cut those by 30%, and the line by 0.11 eV.", "binding_energy_eV": {"r²SCAN": 283.1, "RPBE": 283.24, "PBEsol": 283.23}, "shifts": [{"from": "free ZnMe2's C bonded to 3 H and Zn", "eV": {"r²SCAN": -1.61, "RPBE": -1.7, "PBEsol": -1.54}, "initial-state_part_in_r²SCAN_eV": 0.53, "final-state_part_in_r²SCAN_eV": -2.14}], "in_r²SCAN": {"bader_charge_without_and_with_the_hole_e": [-0.38, -1.17], "species'_gain_of_bader_electrons_with_the_hole": 0.69, "correction_for_the_hole's_images_already_included_eV": -0.24}}, {"line": "Cu 2p3/2", "atom": "Cu4", "which_is": "surface Cu bonded to 9 Cu, and to Zn of the species", "atoms_like_it_with_itself": 3, "bond_lengths_ang": {"Cu": "2.49 to 2.53", "species Zn": [2.48]}, "height_over_the_clean_face's_outermost_heavy_atom_ang": 0.0, "binding_energy_eV": {"r²SCAN": 932.73, "RPBE": 932.75, "PBEsol": 932.74}, "shifts": [{"from": "the substrate's own line", "eV": {"r²SCAN": -0.07, "RPBE": -0.06, "PBEsol": -0.07}, "initial-state_part_in_r²SCAN_eV": -0.08, "final-state_part_in_r²SCAN_eV": 0.01}], "in_r²SCAN": {"bader_charge_without_and_with_the_hole_e": [-0.08, 0.41], "range_of_the_like_atoms'_initial-state_shifts_from_this_one_eV": [-0.01, 0.04], "correction_for_the_hole's_images_already_included_eV": 0.0}}, {"line": "Cu 2p3/2", "atom": "Cu5", "which_is": "surface Cu bonded to 9 Cu, and to C of the species", "atoms_like_it_with_itself": 3, "bond_lengths_ang": {"Cu": "2.51 to 2.55", "species C": [2.19]}, "height_over_the_clean_face's_outermost_heavy_atom_ang": 0.1, "binding_energy_eV": {"r²SCAN": 932.62, "RPBE": 932.64, "PBEsol": 932.65}, "shifts": [{"from": "the substrate's own line", "eV": {"r²SCAN": -0.18, "RPBE": -0.17, "PBEsol": -0.16}, "initial-state_part_in_r²SCAN_eV": -0.18, "final-state_part_in_r²SCAN_eV": 0.0}], "in_r²SCAN": {"bader_charge_without_and_with_the_hole_e": [0.13, 0.63], "correction_for_the_hole's_images_already_included_eV": 0.0}}], "agreement_of_the_functionals": {"shifts_whose_sign_they_agree_on": 4, "shifts_whose_sign_they_disagree_on": 0, "other_shifts_within_0.1_eV_of_zero_in_one_or_more": 1, "their_mean_span": "0.12 eV, or 10% of the shifts' mean size"}, "clean_face's_top_atoms'_binding_energies_in_r²SCAN_eV": ["Cu bonded to 9 Cu, 0.0 Å deep: 932.48", "Cu bonded to 12 Cu, 2.0 Å deep: 932.77"], "structure": {"about": "In Å, with z along the outward normal. The atoms with lines are numbered, and the rest of the species and the slab's nearest atoms follow.", "cell_ang": [[10.07, 0.0, 0.0], [-5.035, 8.721, 0.0], [0.0, 0.0, 21.0]], "atoms": ["Zn1 0.00 0.00 0.00", "C2 0.00 4.41 -0.26", "C3 0.00 0.14 1.94", "Cu4 1.25 0.76 -2.00", "Cu5 1.24 5.12 -1.93", "H 0.00 3.40 0.18", "H -0.88 4.92 0.16", "H 0.87 4.92 0.16", "H 0.69 0.92 2.26", "H -1.00 0.38 2.29", "H 0.31 -0.81 2.38", "Cu -1.27 5.12 -1.93", "Cu -0.02 2.94 -1.92", "Cu -0.02 -1.43 -2.00", "Cu -0.01 1.51 -4.01", "Cu 2.51 1.48 -4.03", "Cu -1.27 0.75 -2.00", "Cu 2.49 -1.41 -1.98", "Cu 3.76 0.76 -1.99", "Cu 1.25 -0.70 -4.05", "Cu 2.49 5.83 -3.99", "Cu 2.53 2.92 -2.02", "Cu 3.77 5.12 -2.00", "Cu 0.00 5.84 -4.02", "Cu 2.51 7.31 -1.99", "Cu 1.25 3.66 -4.02", "Cu -0.01 7.33 -2.02", "Cu -2.56 2.92 -2.02", "Cu -1.27 8.02 -4.02", "Cu -1.26 -0.70 -4.05", "Cu -1.26 3.66 -4.02", "Cu 1.26 8.02 -4.02"]}, "run_times": ["the ground state of a slab in VASP, in PBEsol and then RPBE and then r²SCAN (73 atoms): 1,790 s on 16 vCPUs (AMD EPYC).", "a core hole of a slab in VASP, in PBEsol and then RPBE and then r²SCAN, 5 runs (73 atoms): 1,194 to 2,195 s each on 16 vCPUs (AMD EPYC, Intel Xeon)."]}